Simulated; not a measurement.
{"formula": "AgCuNiF6", "space_group": "P-1", "property": "Bader charges", "method": {"name": "r²SCAN+U (U = 3 eV on Cu and 2.4 eV on Ni), with Bader's analysis of the density", "program": "our DFT code", "known_error": "In our tests on over 100 crystals, our DFT code's and VASP's mean charges of an element differed by 0.01 e in the median, and by about 0.3 e at most, in perchlorates, where our DFT code's match a calculation with all the electrons."}, "notes": ["A Bader charge is not an oxidation state: in a salt it's usually smaller, and in an alloy it also counts how the atoms share the space.", "Our own script averages the atoms' charges, and gives any maximum of the density on a bond between two like atoms of a non-metal or metalloid to those atoms.", "The remaining notes are on the crystal's structure and ground state.", "r²SCAN+U can choose the wrong magnetic order, or give one to a crystal that really has none.", "Where Cu is beyond divalent, the gap and the moments can be false: r²SCAN with a U gave both to LaCuO₃, whose films are paramagnetic metals (Wang et al., arXiv:2504.07369, 2025).", "With a U, an order of the d orbitals can distort a crystal far more than it really does."], "caution": "The crystal's structure or ground state is in some doubt; see the notes after the results.", "values": {"mean_charges_e": {"Ag": 1.3, "Cu": 1.45, "Ni": 1.51, "F": -0.71}, "mean_basin_volumes_Å3": {"Ag": 15.8, "Cu": 8.8, "Ni": 8.6, "F": 13.3}}, "structure": {"cell": {"a": 5.09, "b": 5.278, "c": 9.572, "alpha": 88.94, "beta": 88.37, "gamma": 61.63}, "sites": [["Ag", "1a", 0, 0, 0], ["Ag", "1b", 0, 0, 0.5], ["Cu", "2i", 0.3126, 0.3724, 0.2503], ["Ni", "2i", 0.3526, 0.2948, 0.7498], ["F", "2i", 0.005, 0.6002, 0.8539], ["F", "2i", 0.0366, 0.3033, 0.6282], ["F", "2i", 0.3259, 0.0236, 0.3611], ["F", "2i", 0.3386, 0.6921, 0.1301], ["F", "2i", 0.3464, 0.9787, 0.8637], ["F", "2i", 0.3972, 0.6016, 0.6446]], "relaxed_in": "r²SCAN+U (U = 3 eV on Cu and 2.4 eV on Ni)", "starting_structure": "a calculated one from the Alexandria database"}, "ground_state": {"method": "r²SCAN+U", "program": "our DFT code", "energy_above_hull_meV_per_atom": 25, "magnetic_order": "ferrimagnetic", "kind_of_order_is_decided_in_this_method": false}, "notes_on_the_results": {"notes": ["The remaining notes are on the crystal's structure and ground state.", "The crystal's structure is within 0.1 Å of space group C2/c.", "The crystal's relaxation began in space group P-31c with 18 atoms in the primitive cell, and didn't keep that symmetry.", "The magnetic order is undecided, since the lowest states are too close to rank with confidence.", "The gap depends on the order: in r²SCAN+U and on the same k-points, another state, with opposed spins and no net moment, has a gap that is 0.23 eV wider.", "The crystal has moments on Ag, which has no U, and in our tests on such compounds the gap in r²SCAN+U was typically a third of HSE06's."]}, "run_times": {"this_property": ["Our DFT code, r²SCAN+U single point with Bader charges (18 atoms, 192 k-points, spin-polarised): 87 s on 16 vCPUs (AMD EPYC)."]}}